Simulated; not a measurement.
{"formula": "Na4Co3PaO8", "space_group": "C2/m", "property": "electric field gradients and quadrupole couplings", "method": {"name": "r²SCAN+U (U = 2.3 eV on Co)", "program": "dft", "known_error": "In our tests on 74 crystals, none a known magnet or with a U, 83 quadrupole couplings lay typically 10% from the measured ones, but small ones can be far off, and in four salts with nearly degenerate d orbitals Fe's Mössbauer splittings were mostly 1.6 to 3 times too large."}, "notes": ["The gradients are for atoms at rest. Vzz is the tensor's principal value of largest size. A coupling is the size of eQVzz/h, for the isotope's tabulated quadrupole moment Q (Stone, IAEA, INDC(NDS)-0833, 2021). A site's number counts its element's sites in the structure's order.", "Spin–orbit coupling is left out, which can move the gradients at and beside Pa. In our tests it moved some heavy elements' by next to nothing, and Bi's in Bi₂Se₃ by over half.", "The gradients are those of the magnetic state, whose order, uneven filling of the orbitals or slight distortion can give a site a gradient or an asymmetry that the structure's symmetry forbids. Where it makes a site's atoms differ, the largest is given. An NQR line leaves out the hyperfine field of that order, which would split it.", "The remaining notes are on the crystal's structure and ground state.", "Few compounds of Pa have been made, so a missing competing phase is likelier than usual.", "In our tests on oxides, the gap in r²SCAN with a U missed measured ones by 0.5 eV on average, and was about as often too wide as too narrow.", "r²SCAN+U can choose the wrong magnetic order, or give one to a crystal that really has none.", "With a U, an order of the d orbitals can distort a crystal far more than it really does."], "caution": "Some of these results are doubtful; see the notes after them.", "values": {"sites": {"Na1": {"Vzz_1e21_V_per_m2": -0.95, "asymmetry": 0.01, "Vzz_axis": "at 44° to its shortest bond (to O)", "isotope": "23Na", "quadrupole_coupling_size_MHz": 2.39, "highest_NQR_line_MHz": 1.2}, "Na2": {"Vzz_1e21_V_per_m2": 1.42, "asymmetry": 0.22, "Vzz_axis": "at 83° to its shortest bond (to O)", "isotope": "23Na", "quadrupole_coupling_size_MHz": 3.57, "highest_NQR_line_MHz": 1.8}, "Na3": {"Vzz_1e21_V_per_m2": -1.02, "asymmetry": 0.95, "Vzz_axis": "at 27° to its shortest bond (to O)", "isotope": "23Na", "quadrupole_coupling_size_MHz": 2.56, "highest_NQR_line_MHz": 1.46}, "Co1": {"Vzz_1e21_V_per_m2": 5.2, "asymmetry": 0.28, "isotope": "59Co", "quadrupole_coupling_size_MHz": 52.8, "highest_NQR_line_MHz": 11.2}, "Co2": {"Vzz_1e21_V_per_m2": -9.13, "asymmetry": 0.93, "isotope": "59Co", "quadrupole_coupling_size_MHz": 92.7, "highest_NQR_line_MHz": 18.0}, "Pa": {"Vzz_1e21_V_per_m2": null}, "O1": {"Vzz_1e21_V_per_m2": -1.71, "asymmetry": 0.38, "isotope": "17O", "quadrupole_coupling_size_MHz": 1.06, "highest_NQR_line_MHz": 0.31}, "O2": {"Vzz_1e21_V_per_m2": -4.09, "asymmetry": 0.12, "isotope": "17O", "quadrupole_coupling_size_MHz": 2.53, "highest_NQR_line_MHz": 0.757}, "O3": {"Vzz_1e21_V_per_m2": -4.07, "asymmetry": 0.44, "isotope": "17O", "quadrupole_coupling_size_MHz": 2.52, "highest_NQR_line_MHz": 0.73}}}, "structure": {"cell": {"a": 10.809, "b": 6.322, "c": 6.545, "beta": 123.57}, "sites": [["Na", "2a", 0, 0, 0], ["Na", "2b", 0, 0.5, 0], ["Na", "4e", 0.25, 0.25, 0], ["Co", "2c", 0, 0, 0.5], ["Co", "4f", 0.25, 0.25, 0.5], ["Pa", "2d", 0, 0.5, 0.5], ["O", "4i", 0.2105, 0, 0.6786], ["O", "4i", 0.259, 0, 0.2844], ["O", "8j", 0.0081, 0.2513, 0.2771]], "relaxed_in": "r²SCAN+U (U = 2.3 eV on Co)", "starting_structure": "a calculated one from the Alexandria database"}, "ground_state": {"method": "r²SCAN+U", "program": "dft", "energy_above_hull_meV_per_atom": 54, "magnetic_order": "ferrimagnetic", "kind_of_order_is_decided_in_this_method": false}, "notes_on_the_results": {"notes": ["In 10²¹ V/m², Vzz comes out as +23.3 (asymmetry 0.12) at Pa. That isn't given as a value, since the f shell may be partly filled, and this calculation can't be relied on for which of its orbitals are filled.", "Where the asymmetry is near 1, Vzz's sign and axis say little.", "The remaining notes are on the crystal's structure and ground state.", "The crystal's relaxation began in space group R-3m with 16 atoms in the primitive cell, and didn't keep that symmetry.", "Against the structure on which the magnetic orders were first compared, the lowest one's relaxation strains the crystal by up to 1.0% and shifts atoms by up to 0.17 Å.", "The electrons with a U may settle in several states, and this is the lowest that a search found in this cell."]}, "run_times": {"this_property": ["r²SCAN+U single point with electric field gradients (16 atoms, 1,296 k-points, spin-polarised): 5.3 min on 16 vCPUs (Intel Xeon)."]}}